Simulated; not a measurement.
{"formula": "La2CuRhO6", "space_group": "R-3", "property": "lattice thermal conductivity", "of": {"temperature_K": 600}, "method": {"name": "the phonons' Boltzmann equation with three-phonon, four-phonon and isotope scattering but none by spins, and wave-like tunnelling between branches, on forces from r²SCAN", "program": "The DFT code, phono3py 4.13 and FourPhonon 1.3, with our own scripts for the force constants", "known_error": "In our tests near 300 K, some in PBEsol, crystals that were too anharmonic for this method or had imaginary modes came out at 0.3 to 4 times the measured value."}, "notes": ["The crystal is taken as perfectly ordered, and any mixing of its elements on one kind of site, as in a solid solution, would usually lower the conductivity, and greatly if their masses differ widely.", "The forces are those of the ferromagnetic state that was calculated, at 0 K. Heat that the spins carry is left out, and so is their scattering of phonons. That scattering would lower the lattice's part, above all where the spins are disordered. In our test at 300 K, MnF₂, MnO and MnTe, and NiO and Fe₂O₃ with a U, came out at 0.7 to 1.4 times their measured conductivities, but Cr₂O₃ at 3.4 times.", "Wavevectors q are in the reciprocal axes of the conventional cell.", "The remaining notes are on the crystal's structure and ground state.", "r²SCAN binds monovalent Cu in oxides too weakly against divalent Cu and the metal, by about 0.1 eV for each Cu atom in our test against measurement. So it makes Cu₂O unstable against CuO and Cu, though the real one is stable.", "r²SCAN can choose the wrong magnetic order, or give one to a crystal that really has none."], "caution": "Some of these results are doubtful; see the notes after them.", "structure": {"cell": {"a": 5.648, "c": 13.151}, "sites": [["La", "6c", 0, 0, 0.2501], ["Cu", "3a", 0, 0, 0], ["Rh", "3b", 0, 0, 0.5], ["O", "18f", -0.0005, 0.4209, 0.2499]], "relaxed_in": "r²SCAN", "starting_structure": "a calculated one from the Alexandria database"}, "values": {"conductivity_W_per_m_K": null}, "ground_state": {"method": "r²SCAN", "program": "dft", "energy_above_hull_meV_per_atom": 11, "magnetic_order": "ferromagnetic"}, "notes_on_the_results": {"notes": ["The conductivity isn't settled, since at 600 K the calculated widths of its phonons are on average 17.4% of their frequencies, counting none as over 100%, and we trust this perturbation theory only up to 8%. Without four-phonon scattering, whose calculated rates are unsure once they are so high, the mean width would be 8.4%. The fitted force constants give no imaginary phonon.", "The solution itself came to 1.13 W/(m K), as a mean over directions. That and the figures below may be far off, and count as no values. In our tests, crystals that were too anharmonic mostly came out at 0.4 to 0.9 times their measured conductivities, but CuI at 4 times. The force constants were fitted to the forces in 142 randomly displaced supercells, without the long-range forces of Born charges, for which the crystal's gap in r²SCAN is too narrow.", "By direction, the solution came to 1.20 W/(m K) in the plane of a and b, and 0.97 along c.", "The heat capacity is 3.25 MJ/(m³ K). In displacements as large as classical thermal motion's, the cubic forces are 24% of the harmonic ones. The strongest bonds set that figure, which says little of a loosely held atom. Over all the modes, most of which carry little heat, the phonons' widths are on average 17.4% of their frequencies, and would be 8.4% without four-phonon scattering. Four-phonon collisions make 34% of the scattering of those that carry the heat.", "Half of the heat is carried by phonons below 53 cm⁻¹, and nine tenths below 355, in a spectrum that reaches 576 and whose widest gap runs from 301 to 332. Half is carried by free paths of over 3.1 nm, in modes that hold 0.69% of the heat capacity. Half is carried by phonons that are faster than 2.6 km/s, and half by those that live longer than 1.2 ps. These medians follow whichever modes still carry the heat, so more scattering can raise them.", "By frequency, in steps of 50 cm⁻¹ from zero, the shares of the heat are 43, 25, 6, 6, 7, 3, 1, 2 and 4%, with 4% above 450. By branch, counted from the lowest at each wavevector, the first 6 carry 20, 26, 20, 2, 1 and 2%, and the other 24 together 28%.", "These are the 8 modes with the largest shares of the heat on this mesh of 1,215 wavevectors, each with its number of equivalent wavevectors, its frequency, speed and lifetime, and their joint share: branch 3 at q = (1/9, 0, 0), ×6, 45 cm⁻¹, 5.7 km/s, 4.7 ps, 9.7%; branch 2 at q = (1/9, 0, 0), ×6, 24 cm⁻¹, 3.1 km/s, 6.4 ps, 3.9%; branch 3 at q = (1/9, 0, 1/5), ×6, 54 cm⁻¹, 5.5 km/s, 1.8 ps, 2.8%; branch 2 at q = (0, 1/9, 1/5), ×6, 28 cm⁻¹, 3.1 km/s, 5.5 ps, 2.7%; branch 3 at q = (0, 1/9, 1/5), ×6, 52 cm⁻¹, 5.5 km/s, 1.7 ps, 2.5%; branch 3 at q = (0, 0, 1/5), ×2, 29 cm⁻¹, 5.6 km/s, 5.8 ps, 2.5%; branch 1 at q = (0, 1/9, 1/5), ×6, 27 cm⁻¹, 3.0 km/s, 5.0 ps, 2.2%; branch 2 at q = (1/9, 0, 1/5), ×6, 26 cm⁻¹, 2.8 km/s, 5.2 ps, 2.0%. The modes nearest Γ also stand for the longer waves that the mesh misses, so their shares, and those of the lowest frequencies, depend on the mesh. The four-phonon rates are sampled at random, so the lifetime and share of a mode that is scattered mostly that way can be far off.", "It would be 34% higher without four-phonon scattering, the same with one isotope of each element, and the same by relaxation times, which treat every collision as resisting the flow. Tunnelling between modes gives 51% of it, or 0.58 W/(m K), which is left out of the shares of the heat above. Our own correction for the longest sound waves, which phono3py's mesh samples poorly, gives 7% of the conductivity. In grains of 100 nm, whose walls scatter every phonon, it is 1.08 W/(m K), or 96% as much. That includes 0.58 W/(m K) of tunnelling, which was calculated again with the walls' scattering added to the modes' widths. Of the heat in those grains, tunnelling aside, half is carried below 58 cm⁻¹ and nine tenths below 381, and the lowest three branches carry 63%. With tunnelling, the conductivity within such a grain is 1.15 W/(m K) along a, 1.15 along b and 0.93 along c. Tunnelling isn't calculated again for the mean values without four-phonon scattering and with one isotope of each element, but is held at 0.58 W/(m K).", "By the fitted force constants, the lowest optical mode at Γ is 78 cm⁻¹, with 69% of its kinetic energy on O and 31% on La; and the lowest mode of the waves that double the cell, at q = (0, 1/2, 1), is 71 cm⁻¹, with 87% of its kinetic energy on La and 13% on O. A mode can be low because its atoms are heavy, so these shares needn't show which atom is held most loosely.", "At 600 K its phonons are strongly damped. Heat then also shifts their frequencies, which is left out, and can change the value by a third or more.", "A separate calculation of its harmonic spectrum, by frozen waves, found no imaginary mode at its own wavevectors.", "The remaining notes are on the crystal's structure and ground state.", "Another structure of this formula, one from the Materials Project in space group P2_1/c, lies 11 meV per atom below the crystal.", "Without a U, the gap in r²SCAN of a compound with moments on an open d shell can be several times too narrow.", "The ground state leaves out spin–orbit coupling, which is strong on Rh, and can change or remove the moments, and with them the order and any gap."]}, "run_times": {"this_property": ["Drawing of randomly displaced supercells: 2 s on 4 vCPUs (AMD EPYC).", "r²SCAN single point, 146 runs (spin-polarised): from 21 s (30 atoms, 60 k-points) to 2.0 min (50 atoms, 50 k-points) on 16 vCPUs, summing to 93 min.", "phono3py and FourPhonon, phonon Boltzmann transport with three-phonon scattering and randomly sampled four-phonon processes, after a fit of force constants to given forces (10 atoms, 1,215 three-phonon q-points): 5.0 min on 16 vCPUs (AMD EPYC).", "Together these used 26 vCPU-hours."]}}